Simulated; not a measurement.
{"formula": "RbKNpBr6", "space_group": "P-31c", "property": "band gap", "method": {"name": "HSE06, without phonons or spin–orbit coupling", "program": "dft", "known_error": "We have no test on such magnets, and in our tests on four magnetic dioxides of actinides HSE06 missed the measured gap by 0.3 eV on average."}, "notes": ["Spin–orbit coupling, which is left out, splits a partly filled f shell, and may change this gap markedly.", "The remaining notes are on the crystal's structure and ground state.", "A partly filled 5f shell has several states in r²SCAN, and a calculation can end in one that is up to 0.1 eV per atom above the lowest, with another gap and another ranking of the magnetic orders.", "The ground state's moments on neptunium are the spins alone, without the orbital moments that spin–orbit coupling brings. The real moments on neptunium, and their order, may be quite different, or they may vanish.", "r²SCAN puts the filled 5f levels of neptunium too high and the empty ones too low, so the real gap may be much wider than r²SCAN's, as it was by 1.5 to 2 eV in our tests of three dioxides.", "r²SCAN+rVV10 can choose the wrong magnetic order, or give one to a crystal that really has none."], "caution": "The crystal's structure or ground state is in some doubt; see the notes after the results.", "structure": {"cell": {"a": 8.015, "c": 12.945}, "sites": [["Rb", "2b", 0, 0, 0], ["K", "2c", "1/3", "2/3", 0.25], ["Np", "2d", "2/3", "1/3", 0.25], ["Br", "12i", 0.0462, 0.3898, 0.6269]], "relaxed_in": "r²SCAN+rVV10", "starting_structure": "a calculated one from the Alexandria database"}, "values": {"band_gap_eV": 3.08, "gap_type": "direct", "valence_top_at": "Γ", "conduction_bottom_at": "Γ", "least_direct_gap_eV": 3.08, "band_gap_with_spin_orbit_eV": null}, "ground_state": {"method": "r²SCAN+rVV10", "program": "dft", "energy_above_hull_meV_per_atom": 50, "band_gap_eV": 1.69, "band_gap_with_spin_orbit_eV": 1.52, "magnetic_order": "ferromagnetic", "kind_of_order_is_decided_in_this_method": false}, "notes_on_the_results": {"notes": ["Both edges belong to the majority spin.", "HSE06 with spin–orbit coupling isn't set up here for magnets. The change that the coupling makes in r²SCAN+rVV10 would leave a gap of 2.91 eV, but what it does to this partly filled shell there needn't hold in HSE06.", "The remaining notes are on the crystal's structure and ground state.", "The magnetic order is undecided, since the lowest states are too close to rank with confidence. The spins lie 8.0 Å or more apart and hardly couple, so they would be paramagnetic at all but the lowest temperatures.", "The gap depends on the order: in r²SCAN+rVV10 and on the same k-points, another state, with opposed spins and no net moment, has a gap that is 0.10 eV wider."]}, "run_times": {"this_property": ["HSE06 single point with band energies (18 atoms, 12 k-points, bands at 5 k-points, spin-polarised): 8.7 min on 16 vCPUs (Intel Xeon).", "HSE06 single point with band energies (18 atoms, 12 k-points, bands at 5 k-points, spin-polarised): 4.5 min on 32 vCPUs (Intel Xeon).", "PBEsol+U single point, 7 runs (18 atoms, 2×2×2 k-mesh, spin-polarised): 22 s to 6.0 min each on 4 vCPUs (Intel Xeon), summing to 21 min.", "PBEsol+U search for the lowest filling of the orbitals (18 atoms, 2×2×2 k-mesh, spin-polarised, light settings): 13 min on 4 vCPUs (Intel Xeon).", "Together these used 7.0 vCPU-hours."]}}